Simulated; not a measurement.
{"formula": "CuMg2AlSe4", "space_group": "I-42m", "property": "point defect", "of": {"defect": "Mg on Cu's site"}, "method": {"name": "HSE06 supercell at one k-point, with the atoms held where r²SCAN left them after a search in PBEsol, and corrected for its size", "program": "VASP 6.6.1, with our DFT code for the band gap and the permittivities, and pydefect 0.10.1 for the correction", "known_error": "This sort of defect wasn't checked systematically, but donors' levels deeper than 0.1 eV were 0.3 eV from measured ones on average, and anion vacancies' 0.5 eV."}, "notes": ["Charges from +1 to −1 were calculated, in a supercell of 48 atoms whose images lie 10.8 Å apart. There, at one mean-value k-point, away from Γ, VASP relaxed ten defect structures with PBEsol, and then, with r²SCAN, the best at each charge that the defect held. A relaxation stops, often at its first step in the second functional, once it is predicted to gain under 4 meV more in the first or 8 meV in the second, and that gain is counted. One that runs out of steps may have up to 50 meV left. The size correction (after Kumagai and Oba) uses a static permittivity of 7.5 to 7.7 by axis.", "Only the nearest neighbours are listed, so longer bonds may be left out.", "The remaining notes are on the crystal's structure and ground state.", "r²SCAN puts Cu's and Ag's filled d levels too high, so such a compound's gap is typically 0.6 to 1.1 eV too narrow, and can close."], "caution": "Some of these results are doubtful; see the notes after them.", "structure": {"cell": {"a": 5.767, "c": 11.493}, "sites": [["Cu", "2a", 0, 0, 0], ["Mg", "4d", 0, 0.5, 0.25], ["Al", "2b", 0, 0, 0.5], ["Se", "8i", 0.2457, 0.2457, 0.3844]], "relaxed_in": "r²SCAN", "starting_structure": "a calculated one from the Alexandria database"}, "values": {"host_band_gap_eV": 2.72, "stable_charges": [1, 0], "transition_levels": [{"charges": "+1/0", "above_valence_band_eV": 2.67, "below_conduction_band_eV": 0.04, "kind": "shallow donor"}]}, "ground_state": {"method": "r²SCAN", "program": "our DFT code", "energy_above_hull_meV_per_atom": 18, "magnetic_order": "none"}, "notes_on_the_results": {"notes": ["VASP then ran HSE06 on three of the defect's structures and on the perfect cell, with the atoms held. Those are the states that were stable in r²SCAN or might become so, and the hybrid hasn't tested any other charge. The valence-band top is the perfect cell's highest level, moved by r²SCAN's step from its k-point to the true top, and the gap of 2.7 eV is HSE06's by our DFT code.", "As the Fermi level rises through the gap, the defect's charge goes from +1 to 0. (+1/0) is shallow: no deeper state of its electron was found, and a hydrogen-like model with a calculated band mass of 0.19 free-electron masses binds it by roughly 0.045 eV. No negative state was found to be stable in the gap (though the crossing (+1/−1) lies only 0.23 eV inside the conduction band).", "Counting from the valence-band top, the study from r²SCAN's energies, in the same gap, has (+1/0) shallow, about 0.045 eV from the conduction-band bottom by a hydrogen-like model.", "At a charge of +1, it has 4 Se at 2.56 Å, where Cu had 4 Se at 2.46 Å.", "In HSE06 some of the charge is in a band at a charge of 0, so that state is left out.", "These further numbers aren't settled. A state at a charge of 0 isn't counted, since some of the charge is in a band. If it is counted, then by HSE06's own states, at +1, 0 and −1, (+1/0) lies 0.45 eV inside the conduction band. The energy of so spread an electron depends on the cell. At its one k-point, the perfect crystal's lowest empty level lies 0.89 eV above the conduction-band bottom, and the electron gains up to 0.11 eV by exchange with itself.", "A shallow level's depth isn't the hybrid's own, since the model takes its mass and permittivity from the study in r²SCAN. HSE06 often makes so wide a gap too narrow, by a few tenths of an eV or, in the widest, by over 2 eV, so levels may lie further from one edge or both than is given, and one just inside the true gap may be missed."]}, "run_times": {"this_property": ["Our DFT code, r²SCAN single point (8 atoms, 75 k-points): 10 s on 4 vCPUs (AMD EPYC).", "Our DFT code, HSE06 single point with band energies (8 atoms, 75 k-points, bands at 2 k-points): 40 s on 16 vCPUs (AMD EPYC).", "Our DFT code, r²SCAN single point with band energies (8 atoms, 5×5×5 k-mesh, bands at 4 k-points): 11 s on 4 vCPUs (AMD EPYC).", "Our DFT code, r²SCAN DFPT Γ-point phonons, permittivity and Born charges with their ground state (8 atoms, 75 k-points, further k-points of its own for the field's response): 34 s on 16 vCPUs (AMD EPYC).", "pydefect, finite-size charge corrections, 12 runs: 2 to 3 s each on 4 vCPUs, summing to 30 s.", "Its runs, timed or not, include those on the perfect crystal, and the semilocal search for the defect's structures."]}}